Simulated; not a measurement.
{"formula": "YSc3Se6", "space_group": "P2_1/m", "property": "relaxed structure and formation energy", "method": {"name": "r²SCAN", "program": "dft", "known_error": "On compounds other than oxides and halides in our tests, it missed measured formation enthalpies by 0.06 eV per atom and volumes by 1.6% on average. Its competing phases and elements may have used any of our builds. Put on one zero, their energies agreed within 0.13 meV per atom in nine of ten, but about one magnetic run in fifty ended in another state."}, "notes": ["The hull is built from a list of measured and predicted phases of these elements, in the same method. Most of those were relaxed by a learned potential and then loosely by DFT, which in a few left the potential's cell as it was.", "In our tests the cohesive energies of 22 transition metals missed by 0.4 eV per atom on average, and a compound carries its elements' errors in proportion.", "A label such as Sc1 counts that element's sites, in the structure's order.", "The formation energy is relative to hcp Y (ferromagnetic in r²SCAN, unlike the real metal; the moments lower that metal by about 40 meV per Y atom), hcp Sc (ferromagnetic in r²SCAN, unlike the real metal; the moments lower that metal by about 40 meV per Sc atom) and trigonal Se.", "Our list of phases has no other structure of this formula, so none was compared."], "structure": {"cell": {"a": 11.561, "b": 3.909, "c": 11.381, "beta": 112.37}, "sites": [["Y", "2e", 0.0491, 0.25, 0.2056], ["Sc", "2e", 0.1662, 0.25, 0.5957], ["Sc", "2e", 0.437, 0.25, 0.338], ["Sc", "2e", 0.7058, 0.25, 0.9802], ["Se", "2e", 0.1064, 0.25, 0.9684], ["Se", "2e", 0.3923, 0.25, 0.5616], ["Se", "2e", 0.4534, 0.25, 0.113], ["Se", "2e", 0.7418, 0.25, 0.757], ["Se", "2e", 0.7911, 0.25, 0.2385], ["Se", "2e", 0.9264, 0.25, 0.5878]], "relaxed_in": "r²SCAN", "before_relaxation": {"source": "a calculated one from the Alexandria database", "space_group": "P2_1/m", "cell": {"a": 11.196, "b": 3.928, "c": 11.394, "beta": 109.73}, "sites": [["Y", "2e", 0.0474, 0.25, 0.1988], ["Sc", "2e", 0.1592, 0.25, 0.5867], ["Sc", "2e", 0.4388, 0.25, 0.3361], ["Sc", "2e", 0.6833, 0.25, 0.9984], ["Se", "2e", 0.117, 0.25, 0.9675], ["Se", "2e", 0.3919, 0.25, 0.5597], ["Se", "2e", 0.4764, 0.25, 0.1149], ["Se", "2e", 0.7364, 0.25, 0.7713], ["Se", "2e", 0.7991, 0.25, 0.2493], ["Se", "2e", 0.9183, 0.25, 0.5916]]}}, "values": {"formation_energy_eV_per_atom": -1.989, "energy_above_hull_meV_per_atom": 38, "cohesive_energy_eV_per_atom": 5.13, "band_gap_eV": 0.77, "gap_is_direct": true, "least_direct_gap_eV": 0.77, "density_g_per_cm3": 4.87, "volume_Å3_per_atom": 23.78, "magnetic_order": "none", "dimensions_of_bonding": 3, "is_polar": false, "nearest_neighbours_Å": {"Sc–Se": 2.62, "Y–Se": 2.87}, "neighbours": {"Y": "8 Se at 2.87 to 3.14 Å", "Sc1, Sc2 and Sc3": "6 Se at 2.62 to 2.81 Å [ScSe₆ octahedron, angles 79 to 110°; more Se from 3.76 Å]", "Se1": "2 Sc at 2.81 Å and 3 Y (2 at 2.87 and 1 at 3.01 Å)", "Se2": "4 Sc (2 at 2.70 and 2 at 2.78 Å)", "Se3": "3 Sc (2 at 2.62 and 1 at 2.64 Å)", "Se4 and Se6": "3 Sc at 2.73 to 2.76 Å and 2 Y at 2.99 to 3.01 Å", "Se5": "3 Sc (2 at 2.63 and 1 at 2.72 Å) and 1 Y at 3.14 Å"}, "shortest_distances_of_other_pairs_Å": {"Y–Sc": 3.82, "Sc–Sc": 3.89, "Y–Y": 3.91}, "lowest_mixture_of_other_formulas": [{"formula": "Sc2Se3", "space_group": "Fddd", "share_of_atoms": 0.75, "formation_energy_eV_per_atom": -1.97, "structure_is_from": "the Materials Project"}, {"formula": "Y2Se3", "space_group": "Fddd", "share_of_atoms": 0.25, "formation_energy_eV_per_atom": -2.198, "structure_is_from": "the Materials Project"}], "energy_above_that_mixture_meV_per_atom": 38}, "notes_on_the_results": {"notes": ["DFT reaches this structure both by itself and after a learned potential has taken the relaxation's first steps. No distortion of lower symmetry was looked for, except any that an order of spins or orbitals brings, so the crystal may be unstable against one.", "Through its 8 Se, Y shares faces with 2 Y and 1 Sc, edges with 2 Y and 6 Sc, and corners with 6 Sc. Through its 6 Se, Sc1 shares edges with 3 Y and 4 Sc, and corners with 2 Y and 5 Sc (Sc–Se–Sc 121 to 132°). Through its 6 Se, Sc2 shares edges with 1 Y and 6 Sc, and corners with 2 Y and 3 Sc (Sc–Se–Sc 121 to 130°). Through its 6 Se, Sc3 shares a face with 1 Y, edges with 2 Y and 4 Sc, and corners with 2 Y and 2 Sc (Sc–Se–Sc 132°).", "No moments survive from a start with parallel spins.", "The band gap is direct, at Γ.", "At its size, the gap in r²SCAN is typically 20 to 40% too narrow, by our tests, and can be under half the real one."]}, "run_times": {"relaxation_and_ground_state": ["The learned potential PET-MAD, first guess at the structure, which DFT may not use (20 atoms): 20 s on 4 vCPUs (AMD EPYC).", "r²SCAN single point, 2 runs (20 atoms, spin-polarised): 31 s (24 k-points) and 32 s (20 k-points) on 4 vCPUs (AMD EPYC).", "r²SCAN single point, 4 runs (20 atoms): from 15 s (90 k-points) to 21 s (128 k-points) on 16 vCPUs (AMD EPYC), summing to 72 s.", "r²SCAN relaxation, 3 runs (20 atoms): from 7 s (20 k-points, 4 steps) to 35 s (48 k-points, 10 steps) on 16 vCPUs (AMD EPYC), summing to 60 s.", "r²SCAN single point with band energies, 2 runs (20 atoms, 48 k-points): 10 s (bands at 5 k-points) and 38 s (bands at 108 k-points) on 16 vCPUs (AMD EPYC).", "Together these used 54 vCPU-minutes."]}}